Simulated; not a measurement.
{"formula": "Ag2MgGaF7", "space_group": "Imma", "property": "surface energy and band edges", "of": {"face": "(1 0 1)", "terminations": ["half a plane of F, with 2 F at 0.24 Å and 2 F at 0.78 Å beneath it as cut", "half a plane of F, with F at 0.44 Å beneath it as cut"]}, "method": {"name": "r²SCAN on a slab", "program": "dft"}, "notes": ["The cut leaves half of one plane on each side, and a face that ends in a whole plane can have very different values.", "The slab's two sides differ, so its energy and stress are their means, and any pair of numbers is in the order of the terminations.", "The slab is bare and stoichiometric. A learned potential (PET-OMat) chose its cut.", "The remaining notes are on the crystal's structure and ground state.", "r²SCAN puts Cu's and Ag's filled d levels too high, so such a compound's gap is typically 1 to 2 eV too narrow, and can close."], "caution": "Some of these results are doubtful; see the notes after them.", "structure": {"cell": {"a": 7.255, "b": 10.188, "c": 7.671}, "sites": [["Ag", "4a", 0, 0, 0], ["Ag", "4c", 0.25, 0.25, 0.25], ["Mg", "4d", 0.25, 0.25, 0.75], ["Ga", "4b", 0, 0, 0.5], ["F", "4e", 0, 0.25, 0.8454], ["F", "8h", 0, 0.0919, 0.2831], ["F", "16j", 0.1882, 0.1141, 0.5744]], "relaxed_in": "r²SCAN", "starting_structure": "a calculated one from the Materials Cloud three-dimensional crystals database, as copied in the data set Massive Atomic Diversity", "slab": {"atoms": 66, "thickness_A": 15.8, "surface_cell": {"a": 7.34, "b": 7.34, "gamma": 88.0}}}, "values": {"mean_surface_energy_J_per_m2": null, "ionisation_energy_eV": null, "electron_affinity_eV": null}, "ground_state": {"method": "r²SCAN", "program": "dft", "energy_above_hull_meV_per_atom": 0, "magnetic_order": "none"}, "notes_on_the_results": {"notes": ["As cut, the slab has an electric field inside, from a polar cut or from charge that passes between its sides, and it wasn't relaxed. Another termination of this face needn't have one. Such a field tilts a slab's levels, and makes its energy depend on its thickness. So its figures are unreliable, and none is given as a value.", "The cut breaks 13.0 Ag–F (2.36 to 2.61 Å), 3.7 Mg–F (1.96 to 1.98 Å) and 1.9 Ga–F (1.88 Å) bonds per nm², besides 5.6 Ag–F (2.88 Å) contacts, for the two new faces together."], "on_the_method": {"known_error": "None applies, since it gives no value."}}, "run_times": {"this_property": ["The learned potential PET-OMat, first guess at the structure, which DFT may not use (22 atoms): 13 s on 4 vCPUs (AMD EPYC).", "The learned potential PET-OMat, screening and relaxations of candidate slabs, 4 runs (at most 128 atoms): from 2.4 min (1 face) to 13 min (13 faces) on 16 vCPUs (AMD EPYC), summing to 23 min.", "r²SCAN single point, 20 runs: from 11 s (44 atoms, 24 k-points) to 10 min (132 atoms, 40 k-points, cell with vacuum) on 16 vCPUs (AMD EPYC), summing to 47 min.", "r²SCAN single point, 2 runs (22 atoms): 15 s (45 k-points) and 34 s (90 k-points) on 4 vCPUs (AMD EPYC).", "r²SCAN relaxation in a fixed cell, 4 runs (cell with vacuum): from 75 s (88 atoms, 6 k-points, 8 steps) to 3.5 min (132 atoms, 6 k-points, 8 steps) on 16 vCPUs (AMD EPYC), summing to 8.8 min.", "r²SCAN single point with band energies, 2 runs (cell with vacuum): 3.8 min (132 atoms, 6 k-points, bands at 17 k-points) and 7.9 min (176 atoms, 9 k-points, bands at 15 k-points) on 16 vCPUs (AMD EPYC).", "r²SCAN single point with band energies, 2 runs (22 atoms, bands at 1 k-point): 11 s (3×3×3 k-mesh) and 13 s (45 k-points) on 4 vCPUs (AMD EPYC).", "HSE06 single point with band energies (22 atoms, 45 k-points, bands at 1 k-point): 37 s on 16 vCPUs (AMD EPYC).", "HSE06 single point, 2 runs (2 k-points, cell with vacuum): 2.1 min (88 atoms) and 2.2 min (110 atoms) on 16 vCPUs (AMD EPYC).", "Together these used 26 vCPU-hours.", "These runs were for 6 cuts of its faces together."]}}